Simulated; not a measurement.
{"series": "A metal's adatom takes a ligand from the terrace and desorbs (the metal and its face: Mo on Mo(110); the atoms of that element that it already has: 1; its other ligands, which are O atoms: 1; the atoms of that element on the cell's terrace: 4)", "what_changes": "the element that it takes", "about": "These values are gathered from the members' own records, and the series may have further members that aren't given here. A pair of members is compared in the methods that have both. The methods disagree on it if two put it in opposite orders, each by more than any stated margin, and it's otherwise too close to tell if one is within that margin. Signs are counted likewise. A percentage is null where the mean size is within the margin. Agreement between methods doesn't show that they're right.", "quantities": [{"quantity": "the reaction energy of the ligand's uptake, to the lowest adsorbed product found, in eV", "methods_and_checks": ["Plane-wave PAW DFT on slabs in the DFT code, with no zero-point terms. A learned potential proposed the structures, r²SCAN+rVV10 converged them, and any other method is a single point on those. This sort of step hasn't been checked against measurements. In a related check of 14 measured bonds of H, O, Cl and I atoms to metals, r²SCAN+rVV10 overbound by a mean 12% (28% in the four with a halogen), where RPBE erred by 5%. RPBE has no dispersion term, so can put a state that dispersion binds, as it does a large adsorbed molecule, far too high. The methods' agreement is therefore also counted without it."], "members": [{"member": "F", "note": "Its own record lists a doubt. It counts from a form of the surface 0.19 eV below the prepared one.", "r²SCAN+rVV10": 0.62, "rev-vdW-DF2": 0.51, "RPBE": 0.39}, {"member": "Cl", "note": "Its own record lists a doubt. One of its adsorbed product's ligands still sits in a hollow of the terrace.", "r²SCAN+rVV10": 0.5, "rev-vdW-DF2": 0.44, "RPBE": 0.34}], "agreement": {"margin": 0.03, "all methods but RPBE": {"on_each_member's_sign": {"agree": 2, "disagree": 0}, "on_each_pair's_order": {"agree": 1, "disagree": 0}}, "all methods": {"on_each_member's_sign": {"agree": 2, "disagree": 0}, "on_each_pair's_order": {"agree": 1, "disagree": 0}}, "rev-vdW-DF2 against r²SCAN+rVV10": {"on_each_member's_sign": {"agree": 2, "disagree": 0}, "on_each_pair's_order": {"agree": 1, "disagree": 0}, "mean_difference": -0.085, "mean_absolute_difference_as_percent_of_the_mean_size": 15.2, "mean_absolute_difference_in_changes_between_members_as_percent_of_their_mean_size": 41.7}, "RPBE against r²SCAN+rVV10": {"on_each_member's_sign": {"agree": 2, "disagree": 0}, "on_each_pair's_order": {"agree": 1, "disagree": 0}, "mean_difference": -0.195, "mean_absolute_difference_as_percent_of_the_mean_size": 34.8, "mean_absolute_difference_in_changes_between_members_as_percent_of_their_mean_size": 58.3}}}, {"quantity": "the desorption energy of the lowest adsorbed product found, in eV", "methods_and_checks": ["Plane-wave PAW DFT on slabs in the DFT code, with no zero-point terms. A learned potential proposed the structures, r²SCAN+rVV10 converged them, and any other method is a single point on those. This sort of step hasn't been checked against measurements. In a related check of 14 measured bonds of H, O, Cl and I atoms to metals, r²SCAN+rVV10 overbound by a mean 12% (28% in the four with a halogen), where RPBE erred by 5%. RPBE has no dispersion term, so can put a state that dispersion binds, as it does a large adsorbed molecule, far too high. The methods' agreement is therefore also counted without it."], "members": [{"member": "F", "note": "Its own record lists a doubt.", "r²SCAN+rVV10": 4.73, "rev-vdW-DF2": 4.49, "RPBE": 3.1}, {"member": "Cl", "note": "Its own record lists a doubt. One of its adsorbed product's ligands still sits in a hollow of the terrace.", "r²SCAN+rVV10": 5.43, "rev-vdW-DF2": 5.14, "RPBE": 3.17}], "agreement": {"margin": 0.03, "all methods but RPBE": {"on_each_member's_sign": {"agree": 2, "disagree": 0}, "on_each_pair's_order": {"agree": 1, "disagree": 0}}, "all methods": {"on_each_member's_sign": {"agree": 2, "disagree": 0}, "on_each_pair's_order": {"agree": 1, "disagree": 0}}, "rev-vdW-DF2 against r²SCAN+rVV10": {"on_each_member's_sign": {"agree": 2, "disagree": 0}, "on_each_pair's_order": {"agree": 1, "disagree": 0}, "mean_difference": -0.265, "mean_absolute_difference_as_percent_of_the_mean_size": 5.2, "mean_absolute_difference_in_changes_between_members_as_percent_of_their_mean_size": 7.1}, "RPBE against r²SCAN+rVV10": {"on_each_member's_sign": {"agree": 2, "disagree": 0}, "on_each_pair's_order": {"agree": 1, "disagree": 0}, "mean_difference": -1.95, "mean_absolute_difference_as_percent_of_the_mean_size": 38.3, "mean_absolute_difference_in_changes_between_members_as_percent_of_their_mean_size": 90.0}}}, {"quantity": "the reaction energy, to the product in the gas, in eV", "methods_and_checks": ["Plane-wave PAW DFT on slabs in the DFT code, with no zero-point terms. A learned potential proposed the structures, r²SCAN+rVV10 converged them, and any other method is a single point on those. This sort of step hasn't been checked against measurements. In a related check of 14 measured bonds of H, O, Cl and I atoms to metals, r²SCAN+rVV10 overbound by a mean 12% (28% in the four with a halogen), where RPBE erred by 5%. RPBE has no dispersion term, so can put a state that dispersion binds, as it does a large adsorbed molecule, far too high. The methods' agreement is therefore also counted without it."], "members": [{"member": "F", "note": "Its own record lists a doubt. It counts from a form of the surface 0.19 eV below the prepared one.", "r²SCAN+rVV10": 5.35, "rev-vdW-DF2": 5.0, "RPBE": 3.49}, {"member": "Cl", "note": "Its own record lists a doubt. One of its adsorbed product's ligands still sits in a hollow of the terrace.", "r²SCAN+rVV10": 5.92, "rev-vdW-DF2": 5.58, "RPBE": 3.51}], "agreement": {"margin": 0.03, "all methods but RPBE": {"on_each_member's_sign": {"agree": 2, "disagree": 0}, "on_each_pair's_order": {"agree": 1, "disagree": 0}}, "all methods": {"on_each_member's_sign": {"agree": 2, "disagree": 0}, "on_each_pair's_order": {"agree": 0, "disagree": 0, "too_close_to_tell": 1}}, "rev-vdW-DF2 against r²SCAN+rVV10": {"on_each_member's_sign": {"agree": 2, "disagree": 0}, "on_each_pair's_order": {"agree": 1, "disagree": 0}, "mean_difference": -0.345, "mean_absolute_difference_as_percent_of_the_mean_size": 6.1, "mean_absolute_difference_in_changes_between_members_as_percent_of_their_mean_size": 1.8}, "RPBE against r²SCAN+rVV10": {"on_each_member's_sign": {"agree": 2, "disagree": 0}, "on_each_pair's_order": {"agree": 0, "disagree": 0, "too_close_to_tell": 1}, "mean_difference": -2.13, "mean_absolute_difference_as_percent_of_the_mean_size": 37.9, "mean_absolute_difference_in_changes_between_members_as_percent_of_their_mean_size": 96.5}}}]}